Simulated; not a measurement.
{"formula": "NaSn2(PO4)3", "space_group": "R-3", "property": "large polarons", "method": {"name": "r²SCAN, by Fröhlich's model and Feynman's solution of it, from the band masses, the Born charges and the vibrations at Γ", "program": "dft", "known_error": "In our tests on six simple semiconductors and halides, the electrons' coupling lay within 20% of the value that follows from measurements in five (listed by Devreese, arXiv:cond-mat/0004497) and was half of it in CuCl (whose measured phonon we took from memory), and holes, edges of d or f bands and compounds of Pb, Bi or Po weren't tested."}, "notes": ["Spin–orbit coupling is left out. Where an edge is made of the levels of Sn, other than s levels, it can change that carrier's mass severalfold, and the other values change with the mass.", "Masses are in electron masses, at the polar phonons' energy from each band edge, and α is the Fröhlich coupling. The model leaves out short-range forces, which can trap a carrier whatever its α.", "Here k is in the reciprocal vectors of the cell that is given.", "The remaining notes are on the crystal's structure and ground state.", "The gap in r²SCAN is typically 20 to 30% too narrow, by our tests."], "values": {"electron_frohlich_coupling": 2.62, "electron_polaron_binding_meV": 170, "electron_polaron_mass_m_e": 0.88, "hole_frohlich_coupling": null, "hole_polaron_binding_meV": null, "hole_polaron_mass_m_e": null, "mean_longitudinal_polar_phonon_meV": 63}, "structure": {"cell": {"a": 8.577, "c": 22.447}, "sites": [["Na", "3a", 0, 0, 0], ["Na", "3b", 0, 0, 0.5], ["Sn", "6c", 0, 0, 0.1451], ["Sn", "6c", 0, 0, 0.3531], ["P", "18f", 0.0011, 0.2928, 0.7498], ["O", "18f", 0.0037, 0.8032, 0.1925], ["O", "18f", 0.0131, 0.1872, 0.0862], ["O", "18f", 0.0488, 0.2179, 0.6953], ["O", "18f", 0.0569, 0.2049, 0.4113]], "relaxed_in": "r²SCAN", "starting_structure": "a calculated one from the Materials Project"}, "ground_state": {"method": "r²SCAN", "program": "dft", "energy_above_hull_meV_per_atom": 0, "magnetic_order": "none"}, "notes_on_the_results": {"notes": ["ε∞ is 2.66 and ε₀ is 6.94, and 1/ε∞ − 1/ε₀, as a mean over directions, is 0.232. The longitudinal polar modes that screen most lie between 26 and 153 meV. One mean stands for them only roughly.", "Electrons, at Γ: the conductivity mass is 0.52, and α uses ⟨√m⟩² = 0.51. Summed over the polar modes, α is 2.62, and with a mean phonon of 63 meV the length √(ħ/2mω) is 10.9 Å. The polaron is bound by 170 meV, and its mass is 0.88.", "Holes, at a point near k = (0.4, −0.13, 1.33): the conductivity mass is 13, and α uses ⟨√m⟩² = 13. Summed over the polar modes, α is 12.96, and with a mean phonon of 63 meV the length √(ħ/2mω) is 2.2 Å. The polaron is bound by 1290 meV, and its mass is 6300. With the band's anisotropy, the coupling adds to the polaron's mass, to first order, as α = 14.79 would in a round band. By direction and band, the masses run from about 5.4 to 65 or more, so one mass stands for them only roughly. The polaron's binding and mass are unsure, since so strongly coupled a carrier may well trap itself and hop, which a large polaron's model doesn't describe. None of these numbers for the holes counts as a value, since in some directions their band turns back short of the energy at which its mass is fitted, so that the fitted masses jump from one direction to the next.", "Each band within 0.12 eV of an edge is calculated out to 0.4 Å⁻¹ from it, and interpolated smoothly between the calculated directions. The conductivity mass is from the carriers' mean squared speed in those bands, by Boltzmann's weights. Their kT is set to two fifths of the phonons' energy, so that a parabolic band's current would be carried at that energy.", "For the coupling and the range of masses, a band is taken as a parabola in each direction, which understates α and the polaron's mass where it flattens further out. Where it doesn't reach the phonons' energy, the parabola is fitted where it comes nearest to that, and is rough. In the coupling, a split-off band counts by its Boltzmann factor at 300 K, or is left out if it's over 0.04 eV away and flat in some direction. A polaron's mass is the conductivity mass times the factor that Feynman's whole solution gives for the ellipsoid that best fits its band."]}, "run_times": {"this_property": ["r²SCAN DFPT Γ-point phonons, permittivity and Born charges with their ground state (36 atoms, 25 k-points, further k-points of its own for the field's response): 60 s on 16 vCPUs (AMD EPYC).", "r²SCAN single point with band energies, 2 runs (36 atoms, 25 k-points): 17 s (bands at 77 k-points) and 67 s (bands at 393 k-points) on 16 vCPUs (AMD EPYC).", "r²SCAN single point with band energies (36 atoms, 25 k-points, bands at 1 k-point): 7 s on 4 vCPUs (AMD EPYC).", "Together these used 39 vCPU-minutes."]}}